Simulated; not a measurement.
{"film": "amorphous In–Ga oxide (In:Ga = 2:1)", "defect": "a proton", "series": "Protons in whole cells of amorphous In–Ga–Zn oxides, from film to film", "method": "Plane-wave PAW DFT in our DFT code, at the one k-point (¼, ¼, ¼) and at the film's own fixed lattice. r²SCAN found the structures, with the middle of a smooth cutoff at 330 eV in the searches and then at 540 eV. HSE06, DD-PBE0 and HISS are single points at those structures, at 510 eV. DD-PBE0 has 1/ε∞ = 0.259 of exact exchange, by the film's calculated ε∞, and HISS is a double range-separated hybrid. An even number of electrons was relaxed without spin, and then tested for a lower magnetic state in r²SCAN, but not in the hybrids. \"HSE06, relaxed\" has each structure converged again in HSE06. The search alone was at the k-point (½, ½, ½). A site is named by the metals about its O in the perfect film. The proton was relaxed from three starts on every O, and from more on the lower ones, with no anneal of the film. The hydride was relaxed in holes throughout the cell, and again about the lowest. A minimum or a hop wasn't kept if its atoms that move over 0.5 Å are 20 or more, and form a chain across the cell, and so join their own images. A glass can relax for good when it's disturbed. So at low or limiting minima the defect was undone and the film relaxed, and any gain of over 0.05 eV was added back there, and at each minimum that is nearer to that film than to the first. That test can miss a gain, so a low site may still owe some of its depth to one. It can also find a gain that a form hadn't taken, which puts that form too high. At −1, H was also searched throughout the cell as a hydroxyl beside two electrons that metals trap, mostly by drawing two metals together as the O between them made way. That search was at (¼, ¼, ¼), and passed over any form whose undoing left the glass itself lower. Each such form has its own correction for images. It had no hops, so how fast it arises is unknown. The table's energies are r²SCAN single points at 540 eV on the search's structures. An O's lowest minimum may also be one that the search for hops came upon, and the low sites were searched hardest. The cell's lowest were relaxed again at 540 eV. A linear fit of ours, of the hybrids' energies to interatomic distances, then picked any further minima of charge +1 that a hybrid might put under the lowest, and up to three of those were converged too. One was passed over if it lay in another relaxed film, or if its own or a neighbour's undoing showed a gain in r²SCAN, or by that fit one of over half its depth in a hybrid. No value is the fit's. A formation energy has the Fermi level at the same method's conduction edge, with the atoms at rest, counts O from ½O₂ and H from ½H₂, and has Kumagai and Oba's correction for a charge's images, as the mean over the cell's converged structures at that charge. The level is the Fermi level at which the lowest forms that were found at the two charges tie, wherever they lie in the cell. It's counted from that edge, so one in the gap is negative. Lengths, charges and harmonic wavenumbers are r²SCAN's. In, Ga and Zn count as bonded to O within 2.65, 2.35 and 2.5 Å, and to H within 2.45, 2.2 and 2.25. A bond to O is broken or made if it passes that by 0.15 Å on both sides.", "film's_making": "The film is modelled by 8 cubic, periodic and stoichiometric cells of 180 atoms, with no surface and no hydrogen of their own. A learned potential cooled each from a melt, at 10 K/ps from 1,900 to 700 K, at no pressure. r²SCAN relaxed the cells to zero pressure, though a cube keeps a shear stress of about 1 GPa, and aged them: it put a vacancy (neutral, and +2) or a proton at each O, or a hydride beside each metal atom, relaxed, undid that and relaxed again, and kept any form that was over 0.04 eV lower with no O–O or metal–metal bond. A wider search can still find lower ones. A sputtered or ALD film isn't made so, and its structure may differ.", "known_errors": "In six cells of different compositions, r²SCAN's search for the proton went on with more starts at every O and about 70% more hops, which lowered the lowest site in one, by 0.06 eV. An anneal by a learned potential, of 32 ps at up to 900 K, then led to a deeper site in two, by 0.12 and 0.18 eV (9 and 15% of the long-range barrier), or in all six, by up to 0.5, if changes that span the cell count. None of those cells was of lowered density. Some of a site's depth in a hybrid may be a gain of the film's that r²SCAN lacks. The remaining tests were of defects at single sites in such films. Forms in five compositions were relaxed again in cells eight times as large, in r²SCAN at the lower cutoff and with no new search. Some bare vacancies then gave their electrons to the band, and fell by 0.4 to 1.5 eV (30% of r²SCAN's gap or more), so the small cell can hold forms that a film wouldn't. They were all three neutral ones whose filled level lay within 0.3 eV of the conduction edge, three of 13 from there to 0.7, and seven of nine at +1 within 0.6, but none of 13 deeper forms. With electrons kept at the defect, 39 levels moved by 0.05 eV (root mean square; 4% of that gap), and 81 formation energies by 0.06, but 20 others, in which more than five atoms move over 0.5 Å, by 0.18 (15%). At the same structures, 16 r²SCAN levels differed in VASP by 0.04 eV, and 40 formation energies by 0.07 (root mean squares; 3 and 5% of the gap). From each method's conduction edge, 29 levels lay on average 0.57 eV higher in r²SCAN than in the RPA with G₀W₀'s edge, and 0.40 higher in HSE06 (19 and 14% of G₀W₀'s gap). DD-PBE0's and HISS's differed from the RPA's by 2 and 5% of it (root mean squares), though their gaps are 17% wider. Those tests were made before the hydroxyl was searched at −1. With about twice the starts its energy stayed within 0.05 eV at 17 of 24 sites, fell at six, by up to 0.3 eV (about 25% of r²SCAN's gap), and rose at one, by 0.4. A site then also starts from the whole cell's other minima, which lowered about one in eight, by a median of 0.3 eV and up to 1.2. Others may be missed by as much. In cells eight times as large, 20 forms with two electrons trapped beside one H were relaxed again too. Five of the nine whose filled level lay over r²SCAN's conduction edge or within 0.3 eV of it gave them to the band, but none of 11 deeper ones. With their electrons kept, their levels moved by 0.05 eV (root mean square; 3% of r²SCAN's gap). With the hydroxyl, 13 r²SCAN levels differed in VASP by 0.02 eV (2% of the gap), and 11 lay on average 0.57 eV over the RPA's, HSE06's 0.36 over, DD-PBE0's 0.04 under and HISS's 0.06 over (19, 12, 1 and 2% of G₀W₀'s gap). The correction for images puts its whole charge at the H, which by a model of two point charges lowers its level by about 0.02 eV.", "lab_check": "We found no measured thermodynamic level or formation energy of this defect in an amorphous film, so those and their trends with composition are unchecked. r²SCAN and HSE06 make H a shallow donor in crystalline ZnO, In₂O₃ and β-Ga₂O₃, as H or muonium is observed to be, while DD-PBE0 and HISS put its (+1/−1) level 0.3 eV under β-Ga₂O₃'s conduction edge. In dense amorphous InGaZnO₄ each method makes the lowest H⁺ stabler than the lowest H⁻ up to the conduction edge, in all eight cells, and in HSE06 no neutral atom was stable at any of 58 sites, as measured carriers and muons imply. A hydroxyl beside two trapped electrons, which was searched after that check, is stabler than the cell's lowest H⁺ at the edge in one of them in DD-PBE0 and HISS, and in none in r²SCAN or HSE06. With no bar set, H⁻'s filled level there (at the 50 or so sites where it stood out from the valence band) was on average 27% shallower in HSE06 than a measured state that grows with H but may be OH's, and 3 to 6% deeper in HISS and DD-PBE0. Five of hydrogen's harmonic wavenumbers in crystalline ZnO and In₂O₃ were 5.3% from measured ones in r²SCAN (root mean square, with the stretches' anharmonicity taken out), which just misses our bar of 5%. HSE06's gap of amorphous InGaZnO₄ is 21% under measured ones, and DD-PBE0's and HISS's are 8 to 9% over.", "cell": {"name": "cell 3", "atoms": "In48 Ga24 O108", "side_Å": 13.19, "film's_density_g/cm³": 6.44, "defects_per_cm³": "4e+20"}, "table_in_r²SCAN": {"columns": "the O and its metals; and at its lowest minimum, H's distances to that O and to the next in Å, the furthest move of an atom of the film in Å, and the energy. Energies are in eV, over the table's lowest.", "rows": ["72 In3Ga2 0.980 1.89 0.3 1.46", "73 In2Ga 0.985 1.78 0.4 0.60", "74 In3Ga 1.020 1.58 0.4 1.52", "75 In3Ga 0.990 1.70 0.5 1.18", "76 In3Ga 0.999 1.75 0.5 1.03", "77 In3Ga 1.026 1.55 0.3 1.22", "78 In3Ga 1.000 1.69 0.6 1.71", "79 In5 0.987 1.85 0.6 1.03", "80 In3Ga 1.021 1.54 0.5 1.11", "81 In2Ga2 0.993 1.93 1.0 1.43", "82 InGa2 0.982 1.75 0.4 0.88", "83 In4 1.049 1.40 0.5 0.91", "84 In4 0.970 2.34 0.4 0.85", "85 In2Ga 0.980 1.86 1.2 0.87", "86 In2Ga 1.037 1.54 0.4 0.52", "87 Ga3 0.981 1.90 0.3 1.80", "88 In2Ga 1.013 1.65 0.9 1.20", "89 In2Ga 0.979 2.07 1.3 0.38", "90 In2Ga 0.980 2.02 0.3 0.38", "91 In4 1.001 1.71 1.1 0.61", "92 In2Ga 0.983 1.84 0.8 0.28", "93 In3Ga 1.024 1.45 0.8 0.55", "94 InGa2 0.978 2.43 0.2 1.08", "96 In2Ga 0.984 1.88 0.7 0.89", "97 InGa2 0.973 2.40 0.8 1.12", "98 In4 1.013 1.58 1.2 0.77", "99 In2Ga 0.967 2.46 0.5 1.17", "100 In2Ga2 1.005 1.74 0.3 0.97", "101 In4 0.992 1.75 0.6 0.73", "102 InGa2 0.994 1.69 1.0 1.06", "103 InGa2 0.988 1.88 0.6 1.30", "104 InGa3 0.989 2.04 0.9 1.34", "105 In2Ga 1.003 1.79 0.6 0.76", "106 In3Ga 1.005 1.66 0.3 1.57", "107 In2Ga2 0.992 1.73 0.4 0.91", "108 In3Ga 0.990 1.73 0.6 1.28", "109 InGa2 0.983 2.07 0.4 0.81", "110 In3Ga 0.994 1.64 0.4 1.64", "111 In3Ga 0.984 1.87 0.9 0.33", "112 In4 0.975 1.99 1.0 0.68", "113 In4 0.987 1.83 0.7 0.64", "114 In2Ga 1.017 1.59 0.8 0.90", "115 In2Ga 0.971 2.53 0.4 0.86", "116 InGa2 0.980 2.21 0.4 1.53", "117 In3Ga 0.994 1.69 0.9 0.87", "118 In4 0.977 2.26 0.6 0.77", "119 In2Ga 0.969 2.30 0.2 1.15", "120 In4 1.019 1.64 0.3 1.08", "121 In2Ga 0.985 2.00 0.5 0.90", "122 In4 0.980 2.08 0.4 1.21", "123 In2Ga 0.974 2.00 0.6 0.58", "124 In2Ga 1.078 1.40 0.5 0.13", "125 In3Ga 1.006 1.61 0.6 1.67", "126 In3Ga 0.989 1.71 0.8 0.58", "127 In3Ga 1.010 1.56 0.8 1.12", "128 In2Ga 0.985 1.84 0.9 0.26", "129 In4 1.021 1.48 0.7 0.75", "130 In2Ga 1.006 1.54 0.7 0.49", "131 In3Ga 0.977 2.21 0.8 1.13", "132 In2Ga 1.021 1.61 0.5 0.68", "133 InGa2 0.976 1.93 1.1 0.39", "134 In3Ga 1.032 1.49 1.2 0.65", "135 In2Ga 1.048 1.47 0.5 1.19", "136 In3Ga 0.987 1.67 0.4 1.80", "137 In4 0.983 1.80 1.1 1.13", "138 In2Ga 1.005 1.73 0.6 1.18", "139 In3Ga 1.028 1.57 0.5 0.94", "140 In3Ga 0.984 2.10 0.9 1.77", "141 In2Ga 0.984 2.06 0.5 0.98", "142 In2Ga 1.007 1.75 1.2 0.52", "143 In3Ga 0.991 1.72 0.6 1.06", "144 In2Ga2 0.989 1.80 0.6 1.43", "145 In3Ga 0.986 1.96 0.6 0.96", "146 In4 0.981 2.04 0.4 1.06", "147 In3Ga 1.012 1.57 1.0 1.28", "149 In2Ga 1.017 1.70 0.3 0.74", "150 In3Ga 0.999 1.69 0.7 1.38", "151 In3 0.985 1.75 0.4 0.24", "152 Ga3 0.972 2.29 0.4 1.66", "153 InGa2 0.998 1.69 0.8 1.26", "154 In2Ga 0.966 2.40 1.2 0.47", "155 InGa2 0.975 2.25 0.2 1.47", "156 In3Ga 0.977 2.12 0.8 0.78", "157 In3 0.976 2.17 0.7 0.42", "158 In2Ga 0.980 2.06 1.0 0.78", "159 In3Ga 1.029 1.61 0.7 1.15", "160 In3 0.984 1.94 0.4 0.46", "161 In2Ga2 0.986 1.99 0.8 1.48", "162 In2Ga 0.987 2.02 0.5 1.23", "163 In4 0.978 1.74 0.7 1.13", "164 In3 1.000 1.70 0.3 0.33", "165 In2Ga 0.978 1.93 0.2 0.35", "166 In4 0.974 2.18 0.3 1.60", "167 In3Ga 0.985 1.98 0.7 1.32", "168 In3Ga 1.016 1.60 1.2 0.65", "169 In3Ga 0.977 2.00 1.1 1.47", "170 In4 1.022 1.54 0.9 1.08", "171 In3Ga 0.970 2.30 1.2 0.12", "173 In3 1.020 1.54 0.5 0.00", "174 In2Ga 0.970 2.45 0.3 0.74", "175 In3 0.976 2.40 0.8 0.99", "176 InGa2 0.988 1.81 0.5 0.78", "177 In3 0.988 1.81 0.4 0.52", "178 In2Ga 0.970 1.98 0.3 0.44", "179 Ga3 1.032 1.52 0.6 1.77"], "mean_eV": 0.96, "standard_deviation_eV": 0.42, "mean_by_metals_eV": {"In3": "0.42 at 7 sites", "In2Ga": "0.72 at 30 sites", "In4": "0.94 at 16 sites", "InGa2": "1.06 at 11 sites", "In3Ga": "1.13 at 30 sites", "In2Ga2": "1.24 at 5 sites", "Ga3": "1.74 at 3 sites"}}, "O_on_which_no_minimum_was_kept": {"In2Ga2": 1, "In3Ga": 1, "In2Ga": 1}, "cell's_gap_eV": {"r²SCAN": 1.37, "HSE06": 2.39, "DD-PBE0": 3.17, "HISS": 3.37, "HSE06, relaxed": 2.44}, "lowest_at_charge_+1": [{"site": "O 173 (In3)", "its_metals_in_the_perfect_film_(and_how_many_O_each_has)": "In at 2.09 Å (6 O), In at 2.12 Å (6 O), In at 2.16 Å (6 O)", "hydrogen_is": "a hydroxyl", "hydrogen": [{"nearest_O_Å": 1.02, "next_O_Å": 1.54, "between_those_O_Å": 2.55, "nearest_O's_metals": "In at 2.17 Å (6 O), In at 2.20 Å (6 O), In at 2.44 Å (6 O)", "Bader_charge_e": 0.63}], "H's_wavenumbers_cm⁻¹": [2665, 1238, 1067], "film's_change": {"furthest_move": "O by 0.52 Å", "move_over_0.5_Å": "1 O"}, "atoms_within_3.5_Å_xyz": "H 0.00 0.00 0.00; O -0.43 -0.72 -0.58; O 0.33 1.20 0.91; O 0.99 -1.29 1.81; In -1.28 0.62 -2.11; In -1.06 -1.91 1.45; In 0.88 -1.81 -1.90; Ga 0.61 0.50 2.68; O 3.10 0.07 -0.21; In -0.81 2.91 0.73; O -2.00 2.24 -0.92; In 2.43 1.92 0.74; Ga 2.72 -1.45 0.80; O -1.22 -0.31 2.95; O 0.49 1.59 -2.76; O 1.93 -2.72 -0.30; O -3.01 -1.13 1.08", "formation_energy_eV": {"r²SCAN": -1.5, "HSE06": -1.43, "DD-PBE0": -1.1, "HISS": -1.15, "HSE06, relaxed": -1.39}}, {"site": "O 171 (In3Ga)", "its_metals_in_the_perfect_film_(and_how_many_O_each_has)": "Ga at 1.89 Å (4 O), In at 2.11 Å (5 O), In at 2.21 Å (6 O), In at 2.41 Å (6 O)", "hydrogen_is": "a hydroxyl", "hydrogen": [{"nearest_O_Å": 0.969, "next_O_Å": 2.3, "between_those_O_Å": 2.66, "nearest_O's_metals": "In at 2.03 Å (4 O), In at 2.17 Å (6 O)", "Bader_charge_e": 0.58}], "H's_wavenumbers_cm⁻¹": [3688, 1086, 610], "film's_change": {"furthest_move": "Ga by 1.24 Å", "move_over_0.5_Å": "2 Ga, 5 O and 1 In", "bonds_broken": "3 In–O and 3 Ga–O", "bonds_made": "2 In–O and 4 Ga–O"}, "atoms_within_3.5_Å_xyz": "H 0.00 0.00 0.00; O 0.91 0.17 0.29; O 0.34 -0.59 -2.20; O -1.55 1.12 1.31; In 1.92 -1.20 -0.81; In 0.35 1.90 1.47; O -0.45 2.42 -0.72; O -0.50 -2.68 0.29; O 0.09 -0.75 2.64; In 0.35 1.43 -2.58; Ga 0.40 -2.40 1.90; Ga -1.71 -0.20 2.61; Ga -2.32 -2.45 0.18; In -2.56 2.29 -0.24", "formation_energy_eV": {"r²SCAN": -1.39, "HSE06": -1.3, "DD-PBE0": -0.99, "HISS": -1.05, "HSE06, relaxed": -1.27}}], "lowest_H⁻_at_charge_−1,_from_169_starts": [{"hydrogen_is": "H on metal", "hydrogen": [{"nearest_O_Å": 2.218, "its_metals": "In at 1.78 Å (4 O), In at 2.00 Å (4 O)", "Bader_charge_e": -0.41}], "H's_wavenumbers_cm⁻¹": [1625, 1022, 575], "film's_change": {"furthest_move": "O by 1.06 Å", "move_over_0.5_Å": "6 O, 2 Ga and 2 In", "bonds_broken": "3 In–O and 2 Ga–O", "bonds_made": "2 In–O and 3 Ga–O"}, "atoms_within_3.5_Å_xyz": "H 0.00 0.00 0.00; In 0.81 -0.46 -1.52; In -0.35 1.95 0.19; O -0.86 -0.18 2.04; Ga -0.64 -1.87 1.35; O 1.07 1.88 -1.52; O 1.20 -2.06 1.28; O -1.60 -2.21 -0.20; O 2.72 0.58 0.23; O -0.84 0.09 -2.73; O -2.34 1.61 0.60; O 0.94 -2.56 -1.82; Ga -2.65 0.43 2.00; O 1.24 2.95 1.15", "formation_energy_eV": {"r²SCAN": 1.18, "HSE06": 1.02, "DD-PBE0": 0.68, "HISS": 0.63, "HSE06, relaxed": 1.0}}, {"hydrogen_is": "H on metal", "hydrogen": [{"nearest_O_Å": 2.214, "its_metals": "In at 1.79 Å (4 O), In at 1.98 Å (4 O)", "Bader_charge_e": -0.41}], "H's_wavenumbers_cm⁻¹": [1602, 1052, 571], "film's_change": {"furthest_move": "O by 1.06 Å", "move_over_0.5_Å": "5 O, 2 Ga and 2 In", "bonds_broken": "3 In–O and 1 Ga–O", "bonds_made": "2 In–O and 3 Ga–O"}, "atoms_within_3.5_Å_xyz": "H 0.00 0.00 0.00; In 0.83 -0.48 -1.51; In -0.34 1.94 0.18; O -0.86 -0.20 2.03; Ga -0.63 -1.90 1.36; O 1.09 1.86 -1.53; O -1.58 -2.21 -0.20; O 1.20 -2.09 1.29; O 2.73 0.55 0.22; O -0.82 0.07 -2.72; O -2.34 1.67 0.64; O 0.96 -2.58 -1.81; Ga -2.64 0.43 2.01; O 1.27 2.93 1.13", "formation_energy_eV": {"r²SCAN": 1.18, "HSE06": 1.04, "DD-PBE0": 0.7, "HISS": 0.7, "HSE06, relaxed": 1.0}}], "level_(+1/−1)_with_H⁻_alone_at_−1,_from_the_conduction_edge_eV": {"r²SCAN": 1.34, "HSE06": 1.23, "DD-PBE0": 0.89, "HISS": 0.89, "HSE06, relaxed": 1.2}, "methods_agree_on_its_sign": true, "lowest_hydroxyls_beside_two_trapped_electrons_at_charge_−1,_from_391_starts": [{"hydrogen_is": "a hydroxyl", "hydrogen": [{"nearest_O_Å": 0.966, "next_O_Å": 2.09, "between_those_O_Å": 2.9, "nearest_O's_metals": "Ga at 2.15 Å (6 O), In at 2.33 Å (5 O), In at 2.46 Å (7 O)", "Bader_charge_e": 0.57}], "trapped_electrons": {"of_the_highest_filled_level": "In with 3 O has 23% (and gains 0.61 e), In with 4 O has 16% (and gains 0.44 e)", "closest_of_those_metals": "In–In at 3.00 Å, against 3.93 in the perfect film"}, "H's_wavenumbers_cm⁻¹": [3716, 770, 686], "film's_change": {"furthest_move": "O by 1.95 Å", "move_over_0.5_Å": "5 O, 1 Ga and 2 In", "bonds_broken": "5 In–O", "bonds_made": "4 In–O and 3 Ga–O"}, "atoms_within_3.5_Å_xyz": "H 0.00 0.00 0.00; O 0.32 -0.42 -0.81; O 0.29 -0.03 2.07; O -2.41 0.04 -0.40; Ga 2.13 -1.51 -0.42; In -1.58 -1.04 -1.99; In -1.31 -1.45 1.98; In 0.11 2.12 1.85; O -0.82 2.84 0.13; Ga -2.19 1.87 -0.77; In 0.80 0.86 -2.85; O 1.78 2.42 0.72; Ga 1.95 -0.83 2.29; O -1.06 1.81 -2.33; O 1.68 -2.38 1.30; O 2.65 -0.32 -1.79; O 3.15 -0.27 0.85; In 3.09 1.39 -0.52; O 1.32 -2.96 -1.28", "formation_energy_eV": {"r²SCAN": 0.38, "HSE06": 0.25, "DD-PBE0": -0.07, "HISS": 0.11, "HSE06, relaxed": 0.22}, "notes": ["Here, in r²SCAN, the highest filled level lies over the conduction edge or within 0.3 eV of it, so in a larger cell the band may take its electrons.", "The film doesn't go back once this form is undone, but in r²SCAN stays 0.53 eV over where it began, which could hide a gain of its own."]}, {"hydrogen_is": "a hydroxyl", "hydrogen": [{"nearest_O_Å": 0.976, "next_O_Å": 1.95, "between_those_O_Å": 2.7, "nearest_O's_metals": "In at 2.14 Å (6 O), In at 2.23 Å (6 O), In at 2.35 Å (6 O)", "Bader_charge_e": 0.57}], "trapped_electrons": {"of_the_highest_filled_level": "Ga with 3 O has 23% (and gains 0.68 e), In with 4 O has 16% (and gains 0.47 e)", "closest_of_those_metals": "Ga–In at 2.58 Å, against 3.18 in the perfect film"}, "H's_wavenumbers_cm⁻¹": [3515, 1001, 885], "film's_change": {"furthest_move": "O by 2.40 Å", "move_over_0.5_Å": "9 O, 2 In and 1 Ga", "bonds_broken": "10 In–O and 4 Ga–O", "bonds_made": "9 In–O and 2 Ga–O"}, "atoms_within_3.5_Å_xyz": "H 0.00 0.00 0.00; O 0.19 -0.37 -0.88; O -1.63 0.72 0.79; O 1.09 1.93 0.63; In -1.93 0.24 -1.26; Ga 1.61 0.59 1.78; In 0.90 -2.33 -0.37; O 1.99 -1.19 1.05; In 1.53 1.48 -1.42; O -0.58 1.98 -1.62; O -0.96 -2.63 0.90; In -0.87 2.71 0.78; In -2.28 -0.94 1.84; O 3.35 0.56 -0.54; O -1.97 -1.54 -2.44", "formation_energy_eV": {"r²SCAN": 0.74, "HSE06": 0.36, "DD-PBE0": 0.01, "HISS": -0.22, "HSE06, relaxed": 0.32}, "notes": ["The film doesn't go back once this form is undone, but in r²SCAN stays 1.21 eV over where it began, which could hide a gain of its own."]}, {"hydrogen_is": "a hydroxyl", "hydrogen": [{"nearest_O_Å": 0.969, "next_O_Å": 2.21, "between_those_O_Å": 2.72, "nearest_O's_metals": "Ga at 2.04 Å (4 O), Ga at 2.10 Å (6 O), In at 2.38 Å (6 O)", "Bader_charge_e": 0.58}], "trapped_electrons": {"of_the_highest_filled_level": "In with 4 O has 22% (and gains 0.64 e), Ga with 4 O has 17% (and gains 0.44 e)", "closest_of_those_metals": "In–Ga at 2.77 Å, against 3.31 in the perfect film"}, "H's_wavenumbers_cm⁻¹": [3700, 833, 784], "film's_change": {"furthest_move": "O by 2.70 Å", "move_over_0.5_Å": "1 O", "bonds_broken": "2 In–O", "bonds_made": "1 In–O and 1 Ga–O"}, "atoms_within_3.5_Å_xyz": "H 0.00 0.00 0.00; O 0.17 0.25 0.92; O 1.44 0.92 -1.40; Ga -1.59 0.04 1.93; Ga 1.20 -1.41 1.70; In 1.30 2.24 0.26; O 0.46 -2.66 0.50; O -1.29 0.27 -2.68; Ga 0.25 1.27 -2.71; O 2.70 -1.26 0.43; O -0.62 2.90 0.65; O -0.66 -1.41 2.79; In -3.13 -0.86 -0.19", "formation_energy_eV": {"r²SCAN": 0.75, "HSE06": 0.6, "DD-PBE0": 0.27, "HISS": 0.37, "HSE06, relaxed": 0.57}, "notes": ["The film doesn't go back once this form is undone, but in r²SCAN stays 0.57 eV over where it began, which could hide a gain of its own."]}], "that_level_with_the_lower_of_H⁻_and_a_hydroxyl_beside_two_trapped_electrons_eV": {"r²SCAN": 0.94, "HSE06": 0.84, "DD-PBE0": 0.52, "HISS": 0.47, "HSE06, relaxed": 0.81}, "methods_agree_on_that_one's_sign": true, "note_on_it": "In r²SCAN it rests on a shallow trap, whose electrons the band may take in a larger cell.", "notes": ["The defect was undone at 52 minima of charge +1, and the film gained under 0.05 eV at each."], "run_times": ["rough r²SCAN relaxations of a search, in our DFT code, 186 runs (180 to 181 atoms): 151 to 5,485 s each on 4 vCPUs (AMD EPYC, Intel Xeon).", "r²SCAN single points at the search's sites, with the search for lower states, in our DFT code, 5 runs (181 atoms): 2,959 to 4,554 s each on 8 vCPUs (AMD EPYC, Intel Xeon).", "r²SCAN single points at the search's sites, with the search for lower states, in our DFT code (181 atoms): 16 s on one H100.", "r²SCAN relaxation and single point, in our DFT code, 16 runs (180 to 181 atoms): 175 to 967 s each on 8 vCPUs (AMD EPYC, Intel Xeon).", "single points in HSE06, DD-PBE0, HISS, with the search for lower states, in our DFT code, 21 runs (181 atoms): 40 to 109 s each on one H100.", "HSE06 relaxation and single point, in our DFT code, 5 runs (181 atoms): 24 to 32 s each on one H100.", "single points in HSE06, DD-PBE0, HISS, with the search for lower states, in our DFT code, 13 runs (180 to 181 atoms): 768 to 2,782 s each on 16 vCPUs (AMD EPYC, Intel Xeon).", "HSE06 relaxation and single point, in our DFT code, 8 runs (180 to 181 atoms): 547 to 1,830 s each on 16 vCPUs (AMD EPYC, Intel Xeon).", "rough r²SCAN relaxations of a search, in our DFT code (180 atoms): 47 s on 8 vCPUs (AMD EPYC).", "single points in r²SCAN, HSE06, DD-PBE0, HISS, with the search for lower states, in our DFT code (180 atoms): 8,134 s on 32 vCPUs (Intel Xeon).", "single points in HSE06, with the search for lower states, in our DFT code (180 atoms): 44 s on one H100.", "the whole cell's rough r²SCAN force constants, by finite differences, in our DFT code, 19 runs (181 atoms): 151 to 240 s each on one H100.", "the whole cell's rough r²SCAN force constants, by finite differences, in our DFT code, 9 runs (181 atoms): 9,445 to 24,822 s each on 4 vCPUs (AMD EPYC, Intel Xeon).", "r²SCAN saddle search and single point, in our DFT code, 21 runs (181 atoms): 239 to 736 s each on 8 vCPUs (AMD EPYC, Intel Xeon).", "HSE06 saddle search and single point, in our DFT code, 5 runs (181 atoms): 869 to 2,318 s each on 16 vCPUs (AMD EPYC, Intel Xeon).", "HSE06 saddle search and single point, in our DFT code, 16 runs (181 atoms): 32 to 64 s each on one H100.", "the molecule H₂ in each method, in our DFT code (2 atoms): 61 s on one H200.", "r²SCAN force constants by finite differences, in our DFT code, 12 runs (181 atoms): 195 to 938 s each on 8 vCPUs (AMD EPYC, Intel Xeon)."]}